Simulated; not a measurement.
{"formula": "C11H16N6O6", "space_group": "P-1", "property": "orbital make-up of the electronic states", "method": {"name": "r²SCAN+rVV10, with Löwdin's projections of the states", "program": "our DFT code", "known_error": "In our tests on 61 crystals, our DFT code and VASP agreed within 0.05 eV on a centre and 1 point on a share nine times in ten, but another choice of orbitals often changes a share by 10 to 60% of itself, and typically moves a centre by 0.1 eV, or by 0.3 for an early metal's d and 0.7 for a metal's p."}, "notes": ["Our DFT code projects the states on free atoms' orbitals, made orthogonal by Löwdin's method, and our own script averages over energy, so counts and shares are approximate.", "A shell's centre is the mean energy of the middle 80% of its filled states, over all its element's atoms, and its marks are the means around their 10% and 90% points. Its count includes its share of the bonds, so a formally empty shell has one too.", "Energies are from the valence-band top, and states are counted down to −12 eV. A shell may have gaps between its marks, so its centre is a mean and needn't be a level. Weight in a distant band can pull a mark far out, and the centre too.", "The shares of the highest filled and the lowest empty state are means over any states that are degenerate with them. Those within 0.3 eV can differ, since a flatter band nearby can outweigh that state.", "The rest of the states lies in shells that aren't named, such as most elements' outer s, or in no orbital, as between the atoms.", "The remaining notes are on the crystal's structure and ground state.", "In a crystal of molecules, the gap in r²SCAN+rVV10 was typically 35 to 45% narrower than by G₀W₀ in our tests."], "caution": "Some of these results are doubtful; see the notes after them.", "structure": {"cell": {"a": 6.714, "b": 8.905, "c": 12.134, "alpha": 94.92, "beta": 105.34, "gamma": 95.62}, "sites": [["C", "2i", 0.0728, 0.0148, 0.2617], ["C", "2i", 0.0884, 0.0932, 0.17], ["C", "2i", 0.1066, 0.0932, 0.3702], ["C", "2i", 0.1411, 0.2508, 0.1867], ["C", "2i", 0.1588, 0.251, 0.3882], ["C", "2i", 0.1615, 0.329, 0.0862], ["C", "2i", 0.1784, 0.3295, 0.2962], ["C", "2i", 0.1903, 0.332, 0.5059], ["C", "2i", 0.2744, 0.5444, 0.83], ["C", "2i", 0.3765, 0.7763, 0.7678], ["C", "2i", 0.3777, 0.7625, 0.9549], ["H", "2i", 0.0349, 0.8924, 0.2482], ["H", "2i", 0.0627, 0.0327, 0.0853], ["H", "2i", 0.0936, 0.0331, 0.4423], ["H", "2i", 0.1273, 0.7473, 0.4307], ["H", "2i", 0.1724, 0.3412, 0.8687], ["H", "2i", 0.18, 0.3476, 0.7223], ["H", "2i", 0.2213, 0.4515, 0.3089], ["H", "2i", 0.2502, 0.5214, 0.0396], ["H", "2i", 0.2781, 0.6261, 0.4573], ["H", "2i", 0.2929, 0.5656, 0.6634], ["H", "2i", 0.3672, 0.801, 0.6], ["H", "2i", 0.399, 0.7759, 0.1274], ["H", "2i", 0.3761, 0.1942, 0.6634], ["H", "2i", 0.3991, 0.7978, 0.3461], ["H", "2i", 0.4523, 0.9661, 0.698], ["H", "2i", 0.4736, 0.9442, 0.0791], ["O", "2i", 0.1207, 0.2605, 0.9892], ["O", "2i", 0.1393, 0.2549, 0.5803], ["O", "2i", 0.2297, 0.4754, 0.111], ["O", "2i", 0.2648, 0.4698, 0.5278], ["O", "2i", 0.2741, 0.7331, 0.4433], ["O", "2i", 0.4875, 0.8323, 0.2979], ["N", "2i", 0.2045, 0.3988, 0.8045], ["N", "2i", 0.3045, 0.6125, 0.9361], ["N", "2i", 0.3134, 0.6232, 0.7449], ["N", "2i", 0.4013, 0.8517, 0.6827], ["N", "2i", 0.4134, 0.8318, 0.0601], ["N", "2i", 0.4138, 0.8467, 0.8735]], "relaxed_in": "r²SCAN+rVV10", "starting_structure": "a measured one from the Crystallography Open Database"}, "values": {"filled_shells": {"C 2p": {"electrons_per_atom": 2.4, "centre_eV": -4.98, "lower_mark_eV": -9.6, "upper_mark_eV": -0.9}, "H 1s": {"electrons_per_atom": 0.5, "centre_eV": -6.65, "lower_mark_eV": -10.1, "upper_mark_eV": -3.2}, "O 2p": {"electrons_per_atom": 4.8, "centre_eV": -3.31, "lower_mark_eV": -7.5, "upper_mark_eV": -0.7}, "N 2p": {"electrons_per_atom": 4.0, "centre_eV": -4.66, "lower_mark_eV": -10.1, "upper_mark_eV": -0.3}}, "shares_within_0.3_eV_of_the_valence_band_top_percent": {"N 2p": 81, "C 2p": 13, "O 2p": 5, "the rest": 1}, "shares_within_0.3_eV_of_the_conduction_band_bottom_percent": {"C 2p": 78, "O 2p": 16, "N 2p": 1, "H 1s": 1, "the rest": 4}, "shares_of_the_highest_filled_state_percent": {"N 2p": 79, "C 2p": 16, "O 2p": 4, "the rest": 1}, "shares_of_the_lowest_empty_state_percent": {"C 2p": 77, "O 2p": 15, "N 2p": 2, "H 1s": 1, "the rest": 5}}, "ground_state": {"method": "r²SCAN+rVV10", "program": "our DFT code", "energy_above_hull_meV_per_atom": 101, "magnetic_order": "none"}, "notes_on_the_results": {"notes": ["What a shell has below the lowest energy that is counted, as in the 2s bands of N, O and F, is left out, so its count can be short. That limit may run through a band here, so the marks and centres of H 1s and N 2p may depend on it.", "The remaining notes are on the crystal's structure and ground state.", "Its volume ends 9% smaller than in the measured structure from which it began. The calculation leaves out thermal and zero-point expansion."]}, "run_times": {"this_property": ["Our DFT code, r²SCAN+rVV10 single point with density of states (78 atoms, 36 k-points, 315-point k-mesh for the density of states): 8.2 min on 16 vCPUs (Intel Xeon)."]}}